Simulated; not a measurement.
{"formula": "Y2ScInS6", "space_group": "R3", "property": "infrared spectrum", "method": {"name": "r²SCAN, from the harmonic vibrations at Γ and the Born charges", "program": "dft", "known_error": "In our tests of r²SCAN on 200 measured infrared and Raman lines of 41 crystals, half of the frequencies were within 1.6% and nine in ten within 7%, soft ones worst, but no intensity was compared with a measurement."}, "notes": ["By symmetry, the optical modes are 9A + 9E, seen in both Raman and infrared spectra.", "Only a few kinds of bond are examined in naming a mode's motion, so it may also stretch others.", "The lines are at their harmonic, transverse frequencies. Stability away from Γ wasn't calculated. Intensities are areas, averaged over directions and for a mole of the formula as it's written. A relative one has the largest as 100. Brackets give the direction of the field that is absorbed. Only the main shares of the kinetic energy are given.", "The remaining notes are on the crystal's structure and ground state.", "The gap in r²SCAN is typically 20 to 30% too narrow, by our tests."], "structure": {"cell": {"a": 6.731, "c": 17.961}, "sites": [["Y", "3a", 0, 0, 0], ["Y", "3a", 0, 0, 0.4954], ["Sc", "3a", 0, 0, 0.6978], ["In", "3a", 0, 0, 0.2024], ["S", "9b", 0.0415, 0.348, 0.7683], ["S", "9b", 0.0427, 0.684, 0.2684]], "relaxed_in": "r²SCAN", "starting_structure": "a calculated one from the Alexandria database"}, "values": {"infrared_active_lines": 18, "strongest_line_cm-1": 249, "its_intensity_km_per_mol": 2776, "total_intensity_km_per_mol": 6850, "highest_polar_longitudinal_frequency_cm-1": 363, "lines": [{"frequency_cm-1": 83, "symmetry": "A (∥ c)", "relative_intensity": 2, "raman_active": true, "kinetic_energy": "In 44%, Y 38%, S 16%"}, {"frequency_cm-1": 101, "symmetry": "E (⊥ c)", "relative_intensity": 1, "raman_active": true, "kinetic_energy": "In 51%, Y 36%"}, {"frequency_cm-1": 113, "symmetry": "A (∥ c)", "relative_intensity": 0, "raman_active": true, "kinetic_energy": "Y 52%, Sc 17%, S 15%"}, {"frequency_cm-1": 124, "symmetry": "E (⊥ c)", "relative_intensity": 6, "raman_active": true, "kinetic_energy": "Y 57%, S 24%"}, {"frequency_cm-1": 142, "symmetry": "E (⊥ c)", "relative_intensity": 5, "raman_active": true, "kinetic_energy": "S 92%"}, {"frequency_cm-1": 151, "symmetry": "A (∥ c)", "relative_intensity": 26, "raman_active": true, "kinetic_energy": "S 70%, Y 21%"}, {"frequency_cm-1": 178, "symmetry": "E (⊥ c)", "relative_intensity": 16, "raman_active": true, "kinetic_energy": "S 78%"}, {"frequency_cm-1": 199, "symmetry": "E (⊥ c)", "relative_intensity": 21, "raman_active": true, "kinetic_energy": "Y 40%, S 38%, Sc 16%"}, {"frequency_cm-1": 201, "symmetry": "A (∥ c)", "relative_intensity": 3, "raman_active": true, "kinetic_energy": "S 76%"}, {"frequency_cm-1": 226, "symmetry": "A (∥ c)", "relative_intensity": 1, "raman_active": true, "kinetic_energy": "S 36%, Y 28%, Sc 27%"}, {"frequency_cm-1": 231, "symmetry": "E (⊥ c)", "relative_intensity": 4, "raman_active": true, "kinetic_energy": "S 81%"}, {"frequency_cm-1": 249, "symmetry": "E (⊥ c)", "relative_intensity": 100, "raman_active": true, "kinetic_energy": "S 59%, Sc 33%", "motion": "stretches Sc–S"}, {"frequency_cm-1": 254, "symmetry": "A (∥ c)", "relative_intensity": 43, "raman_active": true, "kinetic_energy": "S 74%"}, {"frequency_cm-1": 275, "symmetry": "E (⊥ c)", "relative_intensity": 11, "raman_active": true, "kinetic_energy": "S 93%"}, {"frequency_cm-1": 280, "symmetry": "A (∥ c)", "relative_intensity": 4, "raman_active": true, "kinetic_energy": "S 79%, Sc 17%", "motion": "stretches Sc–S"}, {"frequency_cm-1": 306, "symmetry": "A (∥ c)", "relative_intensity": 0, "raman_active": true, "kinetic_energy": "S 98%"}, {"frequency_cm-1": 311, "symmetry": "E (⊥ c)", "relative_intensity": 0, "raman_active": true, "kinetic_energy": "S 91%"}, {"frequency_cm-1": 332, "symmetry": "A (∥ c)", "relative_intensity": 0, "raman_active": true, "kinetic_energy": "S 99%"}]}, "ground_state": {"method": "r²SCAN", "program": "dft", "energy_above_hull_meV_per_atom": 52, "magnetic_order": "none"}, "notes_on_the_results": {"notes": ["The Born charges, as means over directions and each element's atoms, are 3.99 for Y, 4.12 for Sc, 3.98 for In and −2.68 for S. A line's dipole needn't follow from the mean Born charges, since their principal values run from −3.68 to −1.56 for S."]}, "run_times": {"this_property": ["r²SCAN DFPT Γ-point phonons, permittivity and Born charges with their ground state (10 atoms, 4×4×4 k-mesh, further k-points of its own for the field's response): 39 s on 16 vCPUs (Intel Xeon)."]}}